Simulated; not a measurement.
{"formula": "Zn2MnTa2O8", "space_group": "C2/c", "property": "surface energy and band edges", "of": {"face": "(0 1 0)", "termination": "4 O, with 2 O at 0.11 Å beneath it as cut"}, "method": {"name": "r²SCAN+U (U = 1.7 eV on Mn) on a slab, with HSE06 for the band edges that are marked so", "program": "dft", "known_error": "Magnets with a gap are untested, and on ten faces of other crystals ionisation energies were on average 0.8 eV too low in r²SCAN and 0.4 eV off in HSE06, and up to 1.7 and 1.1 too low. No slab in those tests had a U."}, "notes": ["The slab was started in the crystal's magnetic order, and no other was tried at the face.", "The band edges are the crystal's own, and leave out the face's states in the gap.", "The moments are sizes, for each element's outermost atoms, however deep those lie. Each is within a sphere whose radius is about 0.4 of its atom's shortest bond, so a change in that bond at the face changes the value by that alone.", "The cut breaks 7.9 Ta–O (2.02 to 2.24 Å), 3.9 Mn–O (2.20 Å) and 3.9 Zn–O (1.96 Å) bonds per nm², besides 3.9 Zn–O (2.61 Å) contacts, for the two new faces together.", "With a U, the d or f electrons at a face may have several states, and no other was sought.", "The slab is bare and stoichiometric. A learned potential (PET-OMat) chose its cut and starting positions, from which r²SCAN+U relaxed it, with its middle held. A reconstruction may have been missed.", "The values leave out spin–orbit coupling.", "The remaining notes are on the crystal's structure and ground state.", "In our tests on oxides of divalent Mn or Ni, the gap in r²SCAN with a U was mostly too narrow, by up to 1.8 eV.", "r²SCAN+U can choose the wrong magnetic order, or give one to a crystal that really has none."], "caution": "Some of these results are doubtful; see the notes after them.", "values": {"surface_energy_J_per_m2": 1.14, "ionisation_energy_eV": 5.99, "electron_affinity_eV": 2.76, "ionisation_energy_hse06_eV": 6.53, "electron_affinity_hse06_eV": 2.32, "gap_at_face_eV": 2.61, "empty_surface_states_below_conduction_bottom_eV": 0.63, "tensile_surface_stress_averaged_over_directions_N_per_m": 0.9, "outer_atoms_move_out_from_slab_middle_A": {"O": 0.05}, "moment_within_spheres_of_topmost_atoms_μB": {"Mn": 4.08}, "their_moment_within_spheres_in_the_crystal_μB": {"Mn": 4.24}}, "structure": {"cell": {"a": 19.35, "b": 5.911, "c": 5.243, "beta": 90.22}, "sites": [["Zn", "8f", 0.22, 0.1522, 0.2341], ["Mn", "4e", 0, 0.156, 0.25], ["Ta", "8f", 0.1173, 0.3404, 0.7339], ["O", "8f", 0.0609, 0.1254, 0.5935], ["O", "8f", 0.0718, 0.3908, 0.0656], ["O", "8f", 0.1805, 0.396, 0.4354], ["O", "8f", 0.1941, 0.1466, 0.8649]], "relaxed_in": "r²SCAN+U (U = 1.7 eV on Mn)", "starting_structure": "a measured one from the Crystallography Open Database", "slab": {"atoms": 156, "thickness_A": 17.7, "surface_cell": {"a": 5.24, "b": 19.35, "gamma": 90.2}}}, "ground_state": {"method": "r²SCAN+U", "program": "dft", "energy_above_hull_meV_per_atom": 8, "magnetic_order": "antiferromagnetic"}, "notes_on_the_results": {"notes": ["The surface stress isn't converged with thickness: a thinner slab gives 1.3 N/m.", "Another cut of this face gives 1.27 J/m²."]}, "run_times": {"this_property": ["The learned potential PET-OMat, first guess at the structure, which DFT may not use (26 atoms): 9 s on 4 vCPUs (AMD EPYC).", "The learned potential PET-OMat, screening and relaxations of candidate slabs, 5 runs: from 10 s (at most 96 atoms) to 15 min (at most 200 atoms, 6 faces) on 16 vCPUs (AMD EPYC), summing to 31 min.", "r²SCAN+U relaxation in a fixed cell (52 atoms, 12 k-points, spin-polarised, cell with vacuum, 6 steps): 80 s on 16 vCPUs (AMD EPYC).", "r²SCAN+U single point (52 atoms, 16 k-points, spin-polarised, cell with vacuum): 37 s on 16 vCPUs (AMD EPYC).", "r²SCAN+U single point (26 atoms, 48 k-points, spin-polarised): 89 s on 4 vCPUs (Intel Xeon 6975P-C).", "r²SCAN+U relaxation in a fixed cell, 7 runs (spin-polarised, cell with vacuum): from 54 s (78 atoms, 12 k-points, 2 steps) to 4.3 min (156 atoms, 4 k-points, 9 steps) on 16 vCPUs (AMD EPYC), summing to 16 min.", "r²SCAN+U single point, 13 runs (spin-polarised): from 20 s (26 atoms, 40 k-points) to 3.2 min (156 atoms, 8 k-points, cell with vacuum) on 16 vCPUs, summing to 16 min.", "r²SCAN+U single point with band energies, 4 runs (spin-polarised, cell with vacuum): from 2.7 min (78 atoms, 8 k-points, bands at 22 k-points) to 7.2 min (156 atoms, 8 k-points, bands at 14 k-points) on 16 vCPUs, summing to 20 min.", "r²SCAN+U single point with band energies (26 atoms, 25 k-points, bands at 1 k-point, spin-polarised): 33 s on 4 vCPUs (AMD EPYC).", "HSE06 single point with band energies (26 atoms, 25 k-points, bands at 3 k-points, spin-polarised): 2.0 min on 16 vCPUs (Intel Xeon 6975P-C).", "HSE06 single point, 4 runs (spin-polarised, cell with vacuum): from 2.6 min (52 atoms, 9 k-points) to 8.2 min (104 atoms, 3 k-points) on 16 vCPUs (AMD EPYC), summing to 21 min.", "Together these used 29 vCPU-hours.", "These runs were for 4 cuts of its faces together."]}}